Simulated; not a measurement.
{"formula": "SrLaCoO4", "space_group": "Cmcm", "property": "lattice thermal conductivity", "of": {"temperature_K": 300}, "method": {"name": "the phonons' Boltzmann equation with three-phonon, four-phonon and isotope scattering, and wave-like tunnelling between branches, on forces from r²SCAN+U", "program": "The DFT code, phono3py 4.13 and FourPhonon 1.3, with our own scripts for the force constants", "known_error": "In our test of r²SCAN near 300 K on 44 crystals that are bonded in three dimensions, it lay typically 13% above single crystals' measured values and 50% above polycrystals', and one in ten was off by a factor of 2."}, "notes": ["The crystal is taken as perfectly ordered, and any mixing of its elements on one kind of site, as in a solid solution, would usually lower the conductivity, and greatly if their masses differ widely.", "The conductivity is a mean over directions, for the perfect lattice as it is at 0 K, whether or not that survives to this temperature.", "The force constants were fitted to the forces in 100 randomly displaced supercells, with Born charges found by perturbation theory with r²SCAN+U.", "The strongest bonds set the cubic forces' share, which says little of a loosely held atom.", "The carriers' medians are weighted by the heat that each mode carries, and that of the free path needn't be the product of the other two. These medians follow whichever modes still carry the heat, so more scattering can raise them.", "Branches are counted from the lowest at each wavevector.", "The phonons' mesh has 486 wavevectors, and a listed mode's share of the heat is that of all its equivalent wavevectors together. The modes nearest Γ also stand for the longer waves that the mesh misses, so their shares, and those of the lowest frequencies, depend on the mesh.", "Tunnelling between branches is in the conductivity, and is left out of the shares of the heat and of the medians.", "An element's sites are numbered in the order in which the structure lists them.", "Wavevectors q are in the reciprocal axes of the conventional cell. After ≡ comes the shortest equivalent one.", "The remaining notes are on the crystal's structure and ground state.", "In a compound of low-spin Fe, Co or Ni without moments, the gap in r²SCAN+U can be too wide as well as too narrow."], "structure": {"cell": {"a": 5.367, "b": 12.319, "c": 5.379}, "sites": [["Sr", "4c", 0, 0.1067, 0.25], ["La", "4c", 0, 0.3859, 0.25], ["Co", "4c", 0, 0.7499, 0.25], ["O", "4c", 0, 0.5837, 0.25], ["O", "4c", 0, 0.9069, 0.25], ["O", "8d", 0.25, 0.25, 0]], "relaxed_in": "r²SCAN+U (U = 2.3 eV on Co)", "starting_structure": "a calculated one from the Materials Project"}, "values": {"conductivity_W_per_m_K": 4.4, "conductivity_by_axis_W_per_m_K": {"a": 4.6, "b": 3.5, "c": 4.9}, "isotopically_pure_conductivity_W_per_m_K": 4.4, "conductivity_in_100_nm_grains_W_per_m_K": 3.3, "conductivity_by_axis_within_one_100_nm_grain_W_per_m_K": {"a": 3.6, "b": 2.6, "c": 3.7}, "frequency_below_which_heat_is_carried_in_100_nm_grains_cm-1": {"50%": 85, "90%": 370}, "percent_of_heat_by_the_lowest_three_branches_in_100_nm_grains": 58, "lattice_thermal_diffusivity_mm2_per_s": 1.6, "isochoric_heat_capacity_MJ_per_m3_K": 2.67, "heat_carriers": {"median_free_path_nm": 20, "median_speed_km_per_s": 3.4, "median_lifetime_ps": 6.2, "percent_of_heat_capacity_that_carries_half_the_heat": 0.8}, "frequency_below_which_heat_is_carried_cm-1": {"50%": 71, "90%": 291}, "percent_of_heat_by_frequency_cm-1": {"0 to 50": 31, "50 to 100": 36, "100 to 150": 8, "150 to 200": 5, "200 to 250": 5, "250 to 300": 4, "300 to 350": 1, "350 to 400": 2, "400 to 450": 1, "over 450": 5}, "percent_of_heat_by_branch": {"1": 25, "2": 22, "3": 21, "4": 1, "5": 1, "6": 1, "7 to 42": 29}, "modes_that_carry_the_most_heat": [{"branch": 1, "at": "q = (0, 0, 1/9)", "equivalent_wavevectors": 2, "frequency_cm-1": 25, "speed_km_per_s": 3.5, "lifetime_ps": 75, "percent_of_heat": 3.7}, {"branch": 3, "at": "q = (0, 1/3, 1/9)", "equivalent_wavevectors": 4, "frequency_cm-1": 72, "speed_km_per_s": 5.9, "lifetime_ps": 11, "percent_of_heat": 3.2}, {"branch": 3, "at": "q = (0, 0, 1/9)", "equivalent_wavevectors": 2, "frequency_cm-1": 45, "speed_km_per_s": 6.3, "lifetime_ps": 20, "percent_of_heat": 3.1}, {"branch": 3, "at": "q = (1/9, 0, 0)", "equivalent_wavevectors": 2, "frequency_cm-1": 45, "speed_km_per_s": 6.3, "lifetime_ps": 18, "percent_of_heat": 2.8}, {"branch": 3, "at": "q = (1/9, 0, 1/9)", "equivalent_wavevectors": 4, "frequency_cm-1": 67, "speed_km_per_s": 6.5, "lifetime_ps": 8.4, "percent_of_heat": 2.6}, {"branch": 1, "at": "q = (1/9, 0, 0)", "equivalent_wavevectors": 2, "frequency_cm-1": 24, "speed_km_per_s": 3.5, "lifetime_ps": 50, "percent_of_heat": 2.4}, {"branch": 3, "at": "q = (0, 1/3, 0)", "equivalent_wavevectors": 2, "frequency_cm-1": 59, "speed_km_per_s": 6.3, "lifetime_ps": 10.0, "percent_of_heat": 2.2}, {"branch": 2, "at": "q = (1/9, 0, 1/9)", "equivalent_wavevectors": 4, "frequency_cm-1": 35, "speed_km_per_s": 3.5, "lifetime_ps": 25, "percent_of_heat": 2.2}], "heat_capacity_weighted_anharmonic_linewidth_percent_of_frequency": 3.5, "cubic_forces_at_classical_thermal_displacements_percent_of_harmonic": 15, "four_phonon_percent_of_heat_carrying_phonons_scattering": 11, "tunnelling_percent_of_conductivity": 11}, "ground_state": {"method": "r²SCAN+U", "program": "dft", "energy_above_hull_meV_per_atom": 11, "magnetic_order": "none"}, "notes_on_the_results": {"notes": ["The conductivity would be 13% higher without four-phonon scattering, and unchanged in the relaxation-time approximation.", "Our own correction for the longest sound waves, which phono3py's mesh samples poorly, gives 14% of the conductivity.", "The grains' walls are taken to scatter every phonon. The conductivity in grains includes 0.48 W/(m K) of tunnelling, which was calculated again with the walls' scattering added to the modes' widths. The values by axis within one grain include tunnelling.", "Tunnelling isn't calculated again for the mean values without four-phonon scattering and with one isotope of each element, but is held at 0.48 W/(m K).", "By the fitted force constants, the lowest optical mode at Γ is 102 cm⁻¹, with 55% of its kinetic energy on O (28% on O1 and 23% on O3), 29% on La and 14% on Sr; and the lowest mode of the waves that double the cell, at the zone-boundary point q = (1, 0, 0) ≡ (0, 1, 0), is 72 cm⁻¹, moving the atoms mostly along c, with 53% of its kinetic energy on La, 18% on Sr, 15% on O (10% on O3) and 14% on Co. A mode can be low because its atoms are heavy, so these shares needn't show which atom is held most loosely.", "A separate calculation of its harmonic spectrum, by frozen waves, found no imaginary mode at its own wavevectors.", "The remaining notes are on the crystal's structure and ground state.", "The crystal's relaxation began in space group C222_1 with 14 atoms in the primitive cell, and ended within 0.03 Å of the higher symmetry of space group Cmcm.", "The crystal lies 11 meV per atom above another structure of this formula, one from our own calculations in space group C2/m."]}, "run_times": {"this_property": ["Drawing of randomly displaced supercells: 2 s on 4 vCPUs (Intel Xeon).", "r²SCAN+U single point, 90 runs: from 8 s (70 atoms, 6 k-points) to 1.7 min (70 atoms, 18 k-points) on 16 vCPUs, summing to 32 min.", "r²SCAN+U single point, 14 runs (42 atoms): from 24 s (9 k-points) to 45 s (12 k-points) on 4 vCPUs (Intel Xeon), summing to 8.1 min.", "r²SCAN+U DFPT permittivity and Born charges with their ground state (14 atoms, 144 k-points, further k-points of its own for the field's response): 4.5 min on 16 vCPUs (Intel Xeon).", "phono3py and FourPhonon, phonon Boltzmann transport with three-phonon scattering and randomly sampled four-phonon processes, after a fit of force constants to given forces (14 atoms, 486 three-phonon q-points): 3.0 min on 16 vCPUs (AMD EPYC).", "Together these used 11 vCPU-hours."]}}